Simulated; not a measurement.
{"formula": "Mn2FeIr", "space_group": "I-4m2", "property": "optical response and colour of a metal", "method": {"name": "r²SCAN", "program": "dft", "known_error": "In our tests on 21 metals, its reflectance near 633 nm missed the measured one by 4 percentage points in the median, but by 19 to 28 in copper, TiN and AuAl₂, and in an earlier test by 38 in VN."}, "notes": ["The spectrum is that of independent particles, without local fields or spin–orbit coupling. The free electrons' damping isn't calculated, but taken as 0.1 eV. The transitions between bands are smeared by 0.1 eV, and their lifetimes, which would smooth peaks and dips, are left out.", "A reflectance is a flat surface's at normal incidence, and the colour is that of its mirror reflection in daylight. They and ε are means over polarisations. The film is free-standing and has that mean ε, and the sunlight is AM1.5G. The sphere is far smaller than the wavelength, and a value for a range is a mean over photon energy. The dip is the lowest clear local minimum from 390 to 750 nm, and its place is only rough.", "These are the figures of the magnetic order that is given, and can change much with that order. The plasma energy and colour can be far off if the moments are false.", "The lowest plasmon is taken as the first energy at which ε₁ rises through zero with an ε₂ under 2, or under 5 if that zero is sharp. The strongest peak of energy loss can lie far higher. Over 8 eV ε₁ often grazes zero, so the plasmon can be many eV wide, and another zero could have counted. Its energy hasn't been tested against measurement.", "The remaining notes are on the crystal's structure and ground state.", "r²SCAN puts the magnetic metals Cr, Fe and Co too low in energy beside many of their compounds, so one that has been made can seem unstable, most of all where that element is among its competing phases.", "r²SCAN can give a metal moments that are too large, or that the real one lacks, and can choose the wrong order.", "r²SCAN's large moments on Mn made several metals' volumes over 5% too large in our tests."], "structure": {"cell": {"a": 3.821, "c": 7.379}, "sites": [["Mn", "2a", 0, 0, 0], ["Mn", "2c", 0, 0.5, 0.25], ["Fe", "2b", 0, 0, 0.5], ["Ir", "2d", 0, 0.5, 0.75]], "relaxed_in": "r²SCAN", "starting_structure": "a calculated one from the Alexandria database"}, "values": {"unscreened_plasma_energy_of_free_electrons_eV": 3.95, "least_unscreened_plasma_energy_over_polarisations_eV": 3.55, "polarisation_of_plasmon_and_onset": "along c", "lowest_plasmon_eV": 20.73, "interband_onset_eV": null, "reflectance_percent": {"450 nm": 55, "550 nm": 59, "633 nm": 57, "650 nm": 58}, "permittivity_at_633_nm": {"ε1": 3.4, "ε2": 27}, "dip_in_reflectance": {"wavelength_nm": 440, "reflectance_percent": 54}, "interband_ε2": {"0.5 eV": 2.9, "0.75 eV": 27, "1 eV": 34, "1.25 eV": 41, "1.5 eV": 43, "2 eV": 26, "3 eV": 22, "5 eV": 8.3}, "colour_CIELAB": {"L*": 80, "a*": -2, "b*": 2, "C*": 3}, "sunlight_absorbed_by_an_opaque_piece_percent": 41, "daylight_through_a_10_nm_film_percent": 15, "width_of_hyperbolic_range_eV": 0.0, "absorption_of_a_small_sphere_in_water_um2_per_um3": {"400 to 700 nm": 10, "700 to 1350 nm": 2.9}, "mean_interband_ε2_from_800_to_2500_nm": 32}, "ground_state": {"method": "r²SCAN", "program": "dft", "energy_above_hull_meV_per_atom": 61, "magnetic_order": "ferrimagnetic"}, "notes_on_the_results": {"notes": ["The free electrons' plasma energy is 3.95 eV (3.5 across c and 4.6 along c). The plasmon is given for light polarised along c, where the crystal conducts best. That polarisation's ε₁ first rises through zero at 0.55 eV, but with an ε₂ of 19 that is too damped to count as a plasmon. The lowest zero that is sharp, or has little loss, is the plasmon at 20.73 eV.", "Up to 8 eV, the mean ε₂ of the transitions between bands has a local peak of 44 at 1.4 eV. For light polarised along c, the ε₂ of the transitions between bands is already over 1 at 0.3 eV, the lowest energy that is looked at, so no onset is given. A clear window, in which it stays under 1 just above the plasmon, is looked for only where the plasmon lies under 5 eV.", "At 633 nm, by axis, ε is 7.5 + 28i across c and −4.8 + 23i along c. Depending on the polarisation, it reflects 56% across c and 60% along c, a contrast of 4 points.", "The absorption of a small sphere of it in water has no strong, clear peak between 0.5 and 5 eV, but rises to 63 μm² per μm³ by 5 eV. The sphere's plasmon needs ε₁ near −3.5 and a small ε₂.", "From 1.35 eV to 2.10 eV, ε₁ is negative for one polarisation and positive for another, and that is the widest of several such stretches. But to count as hyperbolic it has to be larger in size than ε₂ in both, and no such range is 0.05 eV wide. Within that stretch it comes nearest at 1.60 eV, where ε is 11 + 40i across c and −9.0 + 36i along c."]}, "run_times": {"this_property": ["r²SCAN single point with independent-particle optics (4 atoms, 3,888 k-points, 972-point k-mesh for the optics, 72 bands, k·p interpolation between the k-points, spin-polarised): 2.1 min on 4 vCPUs (AMD EPYC)."]}}